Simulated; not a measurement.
{"formula": "RbScCr2O8", "space_group": "P-3m1", "property": "lattice thermal conductivity", "of": {"temperature_K": 300}, "method": {"name": "harmonic phonons by finite displacements in r²SCAN", "program": "Our DFT code for the forces and phonopy 4.13 for the interpolation, with our own scripts for the force constants and sums", "known_error": "In our tests of r²SCAN, 11 of 136 crystals with a measured structure had an imaginary mode, and in 7 crystals whose lowest mode was at 20i to 73i cm⁻¹, VASP's lay within 9 cm⁻¹ of it."}, "notes": ["The remaining notes are on the crystal's structure and ground state.", "In a chromate or an alkali metal's vanadate, the gap in r²SCAN can be too wide, as four were by 15 to 23% in our tests."], "caution": "Some of these results are doubtful; see the notes after them.", "values": {"conductivity_W_per_m_K": null}, "structure": {"cell": {"a": 5.569, "c": 7.638}, "sites": [["Rb", "1a", 0, 0, 0], ["Sc", "1b", 0, 0, 0.5], ["Cr", "2d", "1/3", "2/3", 0.2643], ["O", "2d", "1/3", "2/3", 0.0555], ["O", "6i", 0.1713, 0.8287, 0.3342]], "relaxed_in": "r²SCAN", "starting_structure": "a calculated one from the Materials Cloud three-dimensional crystals database, as copied in the data set Massive Atomic Diversity"}, "ground_state": {"method": "r²SCAN", "program": "our DFT code", "energy_above_hull_meV_per_atom": 0, "magnetic_order": "none"}, "notes_on_the_results": {"notes": ["No conductivity was calculated, since the Boltzmann equation needs every phonon to be real.", "There are imaginary modes at 2 of the 4 wavevectors that were calculated. The lowest calculated mode is 25i cm⁻¹ at Γ. It has 100% of its kinetic energy on O, and moves the atoms mostly perpendicular to c. O moves furthest. So the crystal would distort at 0 K, unless zero-point motion prevents it. Heat can make such a structure stable, which harmonic phonons can't show."]}, "run_times": {"this_property": ["Our DFT code, r²SCAN single point (12 atoms, 144 k-points): 11 s on 4 vCPUs (AMD EPYC).", "Our DFT code, r²SCAN single point, 41 runs: from 9 s (12 atoms, 144 k-points) to 30 s (24 atoms, 72 k-points) on 16 vCPUs (AMD EPYC), summing to 12 min.", "Our DFT code, r²SCAN DFPT permittivity and Born charges with their ground state (12 atoms, 100 k-points, further k-points of its own for the field's response): 15 s on 16 vCPUs (AMD EPYC).", "phonopy, phonon spectrum and thermal properties from given force constants (12 atoms): 4 s on 4 vCPUs (AMD EPYC).", "phonopy, phonon density of states from given force constants (12 atoms): 3 s on 4 vCPUs (AMD EPYC).", "Together these used 3.4 vCPU-hours."]}}